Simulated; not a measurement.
{"material": "amorphous SiO₂/largely crystalline HfO₂ with an oxide layer of 75% Rb and 25% U", "family": "dipole layers between amorphous silica and largely crystalline hafnia", "design": {"dopant": "Rb", "codopant": "U", "share": 25}, "added_cations_1e14_per_cm2": {"Rb": 5.44, "U": 1.81}, "method": "Learned potentials made this structure. NEP89 quenched the two films, and PET-MAD relaxed them, and then, with every mass set to 25 u, melted the middle of the stack at 5000 K, held it at 3200 K for 4.5 ps, cooled it to 1400 K in 9 ps and then to 100 K, and relaxed it. r²SCAN at 500 eV (PAW, Γ point, dipole correction) then relaxed it for up to 12 steps, towards 0.12 eV/Å. Atoms tagged 0 stayed where the potentials put them, and those tagged 2 moved as one body. The undoped stacks' and crystalline oxides' values were calculated beforehand in the DFT code, with the same PAW files. A threshold shift is the vacuum step of a blank, which is the same stack with a layer of HfO₂, less this stack's.", "check_against_measurements": "This method missed its check: for six elements, differences between mean shifts were 0.32 V off, where 0.25 was allowed and predicting no change gives 0.44. That supports a large change's direction, and not its size. The other quantities are unchecked. No measured shift was compared for Rb. No measured shift was compared for U.", "limits": "There is no silicon channel, gate metal or fixed charge, and the layer was put at the interface by hand. The potentials have no explicit long-range electrostatics. PET-MAD's energies favour large dipoles more than r²SCAN's do, so it probably exaggerates differences between layers. The slab's free faces can set its gap. The melt's height is fixed by an assumed volume for each oxide, which the added thickness mostly repeats.", "note": "This is one small glass. Its step scatters from glass to glass by 0.6 to 1.2 V, depending on the layer, so only the mean of many is a prediction. A state's shares are as the DFT code divides it among the atoms, and another division would give other shares.", "zero_of_the_shifts": "The blank only adds HfO₂ to HfO₂, which should shift nothing, yet its vacuum step lies 0.26 ± 0.05 V from that of the stack with no layer, for an unknown cause. So the zero of these shifts is unsure by about that much, and those from the blank were mostly more negative than the measured ones.", "threshold_shift_of_all_cells_V": {"mean": -1.321, "standard_error": 0.109, "cells": 113, "mean_from_the_stack_with_no_layer": -1.048}, "r2SCAN": {"vacuum_step_hafnia_less_silica_eV": -0.506, "slab_gap_eV": 1.815, "highest_filled_state_shares": {"O": 0.92, "Si": 0.0, "Hf": 0.04, "U": 0.02, "Rb": 0.01}, "lowest_empty_state_shares": {"O": 0.08, "Si": 0.0, "Hf": 0.0, "U": 0.91, "Rb": 0.0}, "threshold_shift_V": -0.846, "largest_force_left_eV_per_angstrom": 0.262, "dopants": {"Rb": {"effective_coordination_number": 5.14, "oxygen_bond_angstrom": 2.911, "share_of_its_oxygens_on_Si": 0.42, "share_of_its_oxygens_on_Hf": 0.46}, "U": {"effective_coordination_number": 4.76, "oxygen_bond_angstrom": 2.054, "share_of_its_oxygens_on_Si": 0.0, "share_of_its_oxygens_on_Hf": 0.73}}, "Si_O_Si_bridges": 47, "oxygens_on_one_Si": 2, "O_O_bonds": 0}, "structure_from_the_learned_potentials": {"cell_angstrom": [10.5, 10.5, 30.0], "elements": "O O O O Si O O Si O Si O Si O O O O O Si Si O O Si Si Si O Si O O O Si O O O Si Si O O O Si O Si O O Si O Si O O Si O O O O O Si O O O O O O Si O Si Si O O O Si O O Si O O Hf O O O O O Hf O Hf Hf O O O Hf Hf O Hf Hf O O Hf Hf O O O O O O O O O Hf O O Hf Hf O O O O O O O Hf O O O Hf Hf Hf O Hf Hf O O O Hf O O O Hf O O O Hf O Hf O Hf O O U O O Rb Rb O U O Rb O Rb O Rb O O Rb", "tags": "11101010110011101010101001111111010100000111000000000001100111001111000111221212221211212222211111112212122121221211212111211122221221122111212211111111111111111", "positions_angstrom": [[2.242, 5.662, 11.897], [7.753, 8.354, 9.84], [9.751, 2.235, 12.252], [5.884, 2.443, 5.728], [0.63, 1.516, 11.676], [0.564, 1.267, 5.643], [7.109, 1.625, 12.246], [8.22, 1.629, 8.528], [7.559, 6.832, 11.926], [2.85, 5.926, 10.419], [4.979, 0.571, 7.494], [3.121, 4.092, 7.911], [6.452, 9.504, 11.85], [0.3, 8.923, 10.069], [0.896, 7.866, 12.475], [8.508, 2.124, 5.489], [9.008, 8.999, 12.068], [9.2, 8.319, 6.106], [1.497, 8.251, 9.213], [8.0, 7.351, 5.5], [5.749, 0.899, 10.088], [5.835, 0.018, 8.747], [7.624, 8.425, 11.449], [1.862, 1.843, 9.006], [3.276, 1.653, 5.86], [4.21, 8.01, 9.21], [8.426, 2.062, 10.041], [3.253, 4.769, 9.385], [10.032, 5.736, 11.811], [0.855, 6.188, 12.657], [7.983, 4.153, 11.629], [1.62, 6.713, 9.68], [7.012, 6.582, 7.776], [8.538, 5.65, 11.246], [3.934, 6.487, 6.398], [2.929, 8.966, 9.543], [9.583, 1.3, 7.725], [5.411, 6.386, 5.704], [4.66, 1.943, 6.678], [0.157, 7.94, 5.456], [6.974, 6.236, 6.175], [0.62, 10.461, 12.166], [3.138, 1.849, 10.03], [8.285, 2.549, 11.555], [1.915, 0.639, 7.914], [9.534, 1.0, 6.122], [1.792, 3.168, 8.043], [2.84, 7.321, 5.539], [8.152, 7.243, 8.737], [7.395, 0.229, 8.34], [2.162, 9.77, 5.653], [4.149, 7.168, 7.84], [7.429, 4.682, 5.857], [3.195, 5.057, 6.623], [1.643, 8.293, 6.036], [4.457, 0.836, 12.247], [4.167, 6.947, 10.463], [9.048, 9.944, 5.854], [7.467, 2.858, 7.77], [9.127, 1.366, 17.693], [4.31, 3.455, 12.042], [5.96, 0.59, 11.655], [4.41, 3.12, 7.767], [1.981, 0.748, 6.268], [3.522, 2.199, 11.619], [0.619, 1.681, 10.059], [5.457, 8.995, 9.066], [1.988, 2.094, 12.338], [7.337, 3.072, 6.162], [9.196, 7.953, 7.708], [1.437, 8.235, 7.633], [0.082, 9.02, 11.682], [7.232, 7.967, 17.037], [0.622, 8.963, 20.68], [2.273, 0.63, 24.116], [0.521, 7.029, 24.54], [2.962, 9.17, 18.792], [2.277, 9.877, 22.532], [9.296, 3.656, 18.73], [5.774, 9.884, 22.528], [9.272, 0.632, 24.114], [5.774, 7.357, 22.729], [9.097, 10.133, 20.436], [5.773, 0.634, 24.112], [5.813, 6.216, 18.845], [10.159, 1.164, 20.148], [5.773, 2.107, 22.722], [9.265, 4.884, 20.354], [7.525, 8.471, 23.012], [7.524, 4.589, 24.485], [5.773, 5.884, 24.117], [0.525, 3.217, 23.014], [4.025, 4.588, 24.488], [0.554, 3.563, 20.809], [7.537, 7.466, 19.002], [0.413, 2.347, 18.781], [7.379, 3.303, 16.546], [4.004, 3.475, 20.893], [0.443, 6.121, 20.577], [4.055, 1.081, 17.651], [0.524, 4.587, 24.485], [9.274, 7.352, 22.719], [2.023, 1.092, 19.34], [7.527, 7.031, 24.539], [7.35, 0.729, 19.856], [7.524, 3.221, 23.011], [2.274, 7.35, 22.726], [9.301, 6.409, 18.638], [4.022, 8.469, 23.016], [0.388, 7.676, 18.97], [7.524, 9.839, 24.487], [0.522, 9.836, 24.482], [7.519, 3.531, 20.864], [2.274, 2.1, 22.724], [4.218, 0.794, 20.532], [4.078, 8.675, 20.932], [4.022, 7.03, 24.544], [5.843, 4.775, 20.38], [9.275, 2.103, 22.724], [0.903, 8.808, 17.369], [2.226, 3.668, 18.765], [2.154, 4.996, 20.384], [4.023, 3.22, 23.014], [4.104, 7.387, 19.135], [3.448, 9.897, 15.745], [2.487, 10.054, 20.486], [2.273, 5.88, 24.117], [5.773, 4.635, 22.53], [4.023, 1.78, 24.54], [4.025, 9.838, 24.489], [3.76, 2.312, 19.167], [7.523, 1.781, 24.537], [9.271, 9.88, 22.529], [1.105, 1.536, 16.979], [5.801, 10.076, 20.484], [9.275, 4.63, 22.528], [0.524, 1.778, 24.543], [7.437, 8.749, 20.898], [2.292, 10.42, 17.237], [2.216, 6.565, 18.846], [9.273, 5.883, 24.111], [5.658, 3.254, 18.835], [0.525, 8.466, 23.011], [2.276, 4.629, 22.533], [5.711, 8.898, 18.895], [5.52, 9.248, 16.612], [9.124, 8.914, 18.912], [5.97, 9.005, 14.773], [2.375, 6.029, 16.172], [7.484, 6.002, 15.27], [4.417, 7.605, 17.003], [7.488, 2.253, 18.122], [4.013, 5.938, 20.578], [4.899, 2.134, 14.901], [8.635, 5.97, 9.653], [3.64, 8.768, 13.165], [6.63, 0.46, 16.871], [10.379, 3.138, 15.008], [0.757, 5.711, 14.14], [7.573, 6.024, 20.549], [9.18, 9.685, 16.005]]}, "structure_after_r2SCAN": {"cell_angstrom": [10.5, 10.5, 30.0], "elements": "O O O O Si O O Si O Si O Si O O O O O Si Si O O Si Si Si O Si O O O Si O O O Si Si O O O Si O Si O O Si O Si O O Si O O O O O Si O O O O O O Si O Si Si O O O Si O O Si O O Hf O O O O O Hf O Hf Hf O O O Hf Hf O Hf Hf O O Hf Hf O O O O O O O O O Hf O O Hf Hf O O O O O O O Hf O O O Hf Hf Hf O Hf Hf O O O Hf O O O Hf O O O Hf O Hf O Hf O O U O O Rb Rb O U O Rb O Rb O Rb O O Rb", "tags": "11101010110011101010101001111111010100000111000000000001100111001111000111221212221211212222211111112212122121221211212111211122221221122111212211111111111111111", "positions_angstrom": [[2.247, 5.68, 11.888], [7.746, 8.362, 9.815], [9.75, 2.27, 12.225], [5.884, 2.443, 5.728], [0.634, 1.57, 11.655], [0.564, 1.267, 5.643], [7.104, 1.666, 12.2], [8.22, 1.629, 8.528], [7.589, 6.882, 11.93], [2.863, 5.941, 10.416], [4.979, 0.571, 7.494], [3.121, 4.092, 7.911], [6.448, 9.537, 11.734], [0.303, 8.991, 10.01], [0.96, 7.952, 12.373], [8.508, 2.124, 5.489], [9.031, 9.042, 12.01], [9.2, 8.319, 6.106], [1.51, 8.275, 9.209], [8.0, 7.351, 5.5], [5.74, 0.932, 10.061], [5.835, 0.018, 8.747], [7.635, 8.463, 11.422], [1.862, 1.843, 9.006], [3.276, 1.653, 5.86], [4.219, 8.013, 9.209], [8.438, 2.085, 10.027], [3.24, 4.785, 9.371], [10.037, 5.777, 11.94], [0.922, 6.307, 12.665], [8.012, 4.195, 11.616], [1.629, 6.743, 9.692], [7.012, 6.582, 7.776], [8.574, 5.698, 11.278], [3.934, 6.487, 6.398], [2.943, 8.977, 9.538], [9.583, 1.3, 7.725], [5.411, 6.386, 5.704], [4.66, 1.943, 6.678], [0.157, 7.94, 5.456], [6.974, 6.236, 6.175], [0.628, 10.519, 12.144], [3.136, 1.85, 10.018], [8.286, 2.586, 11.532], [1.915, 0.639, 7.914], [9.534, 1.0, 6.122], [1.792, 3.168, 8.043], [2.84, 7.321, 5.539], [8.152, 7.243, 8.737], [7.395, 0.229, 8.34], [2.162, 9.77, 5.653], [4.149, 7.168, 7.84], [7.429, 4.682, 5.857], [3.195, 5.057, 6.623], [1.643, 8.293, 6.036], [4.45, 0.882, 12.205], [4.186, 6.948, 10.452], [9.048, 9.944, 5.854], [7.467, 2.858, 7.77], [9.683, 2.041, 17.213], [4.308, 3.504, 11.975], [5.952, 0.617, 11.63], [4.41, 3.12, 7.767], [1.981, 0.748, 6.268], [3.525, 2.225, 11.605], [0.611, 1.708, 10.038], [5.46, 8.995, 9.046], [1.985, 2.167, 12.304], [7.337, 3.072, 6.162], [9.196, 7.953, 7.708], [1.437, 8.235, 7.633], [0.1, 9.092, 11.621], [7.768, 8.637, 16.586], [1.195, 9.649, 20.197], [2.856, 1.325, 23.663], [1.104, 7.723, 24.088], [3.575, 9.865, 18.328], [2.86, 10.571, 22.079], [9.859, 4.334, 18.253], [6.357, 10.579, 22.076], [9.856, 1.326, 23.661], [6.357, 8.052, 22.276], [9.684, 10.78, 19.986], [6.356, 1.328, 23.66], [6.386, 6.856, 18.406], [10.667, 1.849, 19.686], [6.356, 2.802, 22.27], [9.829, 5.557, 19.891], [8.108, 9.165, 22.559], [8.107, 5.283, 24.032], [6.356, 6.578, 23.664], [1.108, 3.911, 22.561], [4.608, 5.282, 24.036], [1.126, 4.248, 20.335], [8.091, 8.136, 18.578], [0.968, 3.039, 18.363], [7.892, 3.869, 16.096], [4.605, 4.173, 20.445], [0.999, 6.819, 20.114], [4.581, 1.839, 17.184], [1.107, 5.281, 24.033], [9.857, 8.047, 22.267], [2.573, 1.769, 18.931], [8.11, 7.725, 24.086], [7.906, 1.371, 19.412], [8.108, 3.915, 22.559], [2.857, 8.044, 22.273], [9.851, 7.07, 18.143], [4.606, 9.163, 22.563], [0.937, 8.348, 18.49], [8.107, 10.533, 24.034], [1.105, 10.53, 24.03], [8.097, 4.214, 20.392], [2.857, 2.794, 22.272], [4.799, 1.458, 20.072], [4.661, 9.345, 20.471], [4.605, 7.724, 24.091], [6.414, 5.432, 19.935], [9.858, 2.797, 22.272], [1.447, 9.555, 16.954], [2.808, 4.35, 18.331], [2.713, 5.692, 19.939], [4.606, 3.914, 22.561], [4.654, 8.033, 18.641], [4.025, 10.537, 15.379], [3.069, 10.709, 20.034], [2.856, 6.574, 23.665], [6.356, 5.33, 22.078], [4.606, 2.474, 24.087], [4.608, 10.532, 24.036], [4.326, 2.98, 18.754], [8.106, 2.476, 24.085], [9.854, 10.574, 22.076], [1.681, 2.261, 16.56], [6.361, 10.722, 20.042], [9.858, 5.324, 22.075], [1.107, 2.472, 24.091], [8.006, 9.42, 20.436], [2.842, 11.14, 16.829], [2.761, 7.225, 18.345], [9.856, 6.577, 23.659], [6.235, 3.895, 18.394], [1.108, 9.16, 22.558], [2.859, 5.323, 22.08], [6.27, 9.532, 18.44], [6.061, 9.876, 16.203], [9.677, 9.561, 18.462], [6.521, 9.789, 14.374], [3.074, 5.924, 15.923], [8.527, 6.423, 15.227], [4.955, 8.183, 16.537], [8.026, 2.855, 17.713], [4.56, 6.627, 20.11], [5.456, 2.682, 14.586], [8.695, 6.009, 9.681], [3.756, 8.823, 13.326], [7.194, 1.156, 16.547], [10.584, 3.436, 14.771], [0.929, 5.99, 14.196], [8.156, 6.714, 20.109], [9.699, 10.343, 15.56]]}, "run_times": ["melt and quench of 2 cells with the learned potential PET-MAD, 64 runs (161 atoms): 2,244 to 7,553 s each on 4 vCPUs (AMD EPYC, Intel Xeon).", "r²SCAN relaxation, 122 runs (161 atoms): 326 to 2,683 s each on 16 vCPUs (AMD EPYC, Intel Xeon).", "HSE06 single point, 2 runs (161 atoms): 611 to 837 s each on 16 vCPUs (AMD EPYC)."]}